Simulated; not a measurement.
{"step": "Ru(CH2CHCHCH2)(PhEt)* → Ru(CH2CHCHCH2)* + PhEt*", "covered_by": "O*, 8 in the cell, or 5.0 a nm²", "abbreviations": {"PhEt": "ethylbenzene, C8H10"}, "face": "Ru(0001)", "about": "Part of a network of reactions for the thermal atomic layer deposition of Ru on itself. The slab was cut from the crystal at rev-vdW-DF2's lattice (a = 2.711, c = 4.276 Å), and is 6.4 Å thick, with its lowest 50% of atoms held. In rev-vdW-DF2's tests of this slab with Cl, CO and an adatom, a finer k-mesh than the energies' moved an energy of adsorption by up to 0.01 eV (0.5%), a wider cell (where the site was the same) by 0.01 eV (0.6%), and more held layers by 0.07 eV (3.3%), where the percentages are of those energies' mean size.", "method": "Plane-wave PAW DFT in our DFT code. rev-vdW-DF2 made the structures and vibrations, from starts that learned potentials proposed, and r²SCAN+rVV10, optB88-vdW and RPBE are single points on those structures. optB88-vdW is close kin to rev-vdW-DF2, so their agreement shows little. RPBE has no dispersion, so it binds large fragments too weakly, to the slab and to each other. A star marks what is adsorbed. Energies are electronic, with no zero-point energy unless they say so. PET-MAD ran with D3 dispersion. The slab is Ru100, with its lowest 50 atoms held, in a cell of 1.59 nm² by 25 Å, with a dipole correction. Its k-mesh is 2×2 shifted for structures and 3×3 shifted for energies, which are extrapolated from a Gaussian smearing of 0.2 eV. Each energy had a search for lower electronic states. rev-vdW-DF2's also tested for a magnet, and the other methods have spin only where it found one. In a bond or a structure the slab's atoms are marked (s) and the layer's (l), and z is from the slab's highest atom under the layer alone. Atoms count as bonded within 1.22 times the sum of their covalent radii plus 0.1 Å, and hollows of different stacking aren't told apart. Wavenumbers are with the slab held still, so by the reduced mass the stretch of a bond to one of its atoms is too low, by up to about half where that atom is much the lighter. The layer is held still too, so the stretch of a heavy atom's bond to one of its light atoms can be several times too low. The layer's copies are spectators, and whatever the equation names is added to them. Every structure has that same count, which stay whole on the slab but are arranged anew, and its energy is taken against the layer alone, as its own search arranged it, which needn't be the lowest way. What is added can squeeze the spectators into the rest of a small cell, which can cost more than on a wide face at this coverage. Only a metal atom that is added, bare or in a complex, may bond to spectators, and not if one of its ligands is their like. Any other bond to one counts as another species, and so as another step. Whether such a layer would form, or last at a process's temperature, isn't tested here. Each reactant and product is at its lowest found, in a cell of its own with the whole layer. But Ru(CH2CHCHCH2)(PhEt)* was sought by landing the free molecule, so a lower form may lie behind a barrier. A path may pass through such a form, and the values still count from the given one.", "the_layer_alone_in_rev-vdW-DF2": {"copies_by_their_bonds": {"O to 3 Ru": 8}}, "search": "The learned potential PET-MAD began 32 scans, tried tops in 64 further arrangements of the spectators, and refined the lowest. A further search put DFT's top on the clean face among the spectators. DFT tried only the lowest few paths, and a lower one may exist. Moves between sites, of the spectators too, are taken to be faster than the step.", "known_errors": ["Against 15 barriers of small molecules on Ru, Rh, Ir and NiAl, derived from measurements (three are those of functionals that match molecular beams, one of them RPBE), the mean absolute error was 0.41 eV (46% of the mean size) in rev-vdW-DF2, 0.50 (55%) in r²SCAN+rVV10, 0.35 (39%) in optB88-vdW and 0.16 (18%) in RPBE. On average rev-vdW-DF2 put the 7 from the gas 0.56 eV (77%) too low, the 5 splittings on the surface 0.29 eV (31%) too low and the 3 recombinations 0.28 eV (22%) too high. In rev-vdW-DF2, 29 differences between them of over 0.2 eV (0.87 on average) were 58% off, and 86% had the right sign. So rev-vdW-DF2 missed our pass mark (0.2 eV and 25%, with differences under 50% off and 85% right in sign). RPBE met it. Trends between faces are barely tested. No measured case had a halogen, a precursor or a large ligand, or was on Mo or a silicide.", "In all 26 whole reactions that were checked against tabulated enthalpies (of metal halides, carbonyls and RuO₄), all four methods put the way from the gaseous precursor to the film too far uphill, by a mean 1.6 to 1.9 eV a molecule (47% to 57% of the mean size). Their spread doesn't show this error, and how it's shared among the steps is unknown.", "That check is of clean faces. Among spectators only two values were checked, water's binding among O on Ru and CO's barrier to burning among O on Rh (with 0.44 of a layer, against the measured 0.5), and the mean absolute error was 0.18 eV (20% of the mean size) in rev-vdW-DF2, 0.33 (37%) in r²SCAN+rVV10, 0.18 (21%) in optB88-vdW and 0.27 (30%) in RPBE. These are too few for a pass.", "A lower arrangement may exist. A fragment that is no step's reactant has seldom had such a start.", "Of 161 random states and tops on covered faces, a search twice as long from another seed found one lower by over 0.1 eV for 29 (18%), by 1.12 eV at most, and only a higher one for 25. It found one for 1 of the 2 that had none.", "In 14 random cases with no spin in the narrower cells, VASP's r²SCAN+rVV10 gave the saddles' heights over their two ends within 0.008 eV of this program's on average (1.0% of their mean size), and 0.04 eV at worst."], "outcome": "The top is a saddle that was converged on DFT's forces, with a negative curvature along its mode. DFT relaxations from its two sides gave the structures before and after it. Those could stop at 0.05 eV/Å, so either may be a shelf and no true minimum.", "top_above_the_reactants_eV": {"covered": {"rev-vdW-DF2": 0.14, "r²SCAN+rVV10": 0.18, "optB88-vdW": 0.14, "RPBE": 0.06, "range": "0.12 eV, 92% of their mean size (0.04 eV without RPBE)"}}, "top_above_the_free_molecule_eV": {"covered": {"rev-vdW-DF2": -2.49, "r²SCAN+rVV10": -2.96, "optB88-vdW": -2.4, "RPBE": 0.64, "range": "3.60 eV, 170% of their mean size (0.56 eV without RPBE)", "signs": "differ, but only by RPBE's"}, "clean": {"rev-vdW-DF2": -3.27, "r²SCAN+rVV10": -3.81, "optB88-vdW": -3.15, "RPBE": -0.32}}, "entrance": "PET-MAD pressed the molecule through the layer onto the slab and lifted it off in several ways, and DFT relaxed only the highest point of the lowest one or two, with the height of its centre held and springs that keep its bonds from stretching far, which can raise it. A point whose layer then moved by over 0.8 Å is passed over, so the easiest way in may be lower. It lay 3.1 Å from the slab, and at -0.64 eV against the free molecule in rev-vdW-DF2. So no clear barrier over the gas was seen, but the potential may hide one further in.", "rates": {"about": "By transition-state theory, at kT/h over the highest in free energy of the top and the two sides, with no tunnelling, diffusion or count of equivalent paths. Where two fragments meet, a constant is per site, and is to be multiplied by both coverages. The adsorbate's atoms vibrate harmonically on a rigid slab, with imaginary modes and those under 50 cm⁻¹ raised to that, which understates the entropy of what is loosely bound. They leave out the layer's own vibrations and the entropy of its arrangements. The products apart have no energy here, so no rise to them is counted.", "°C": [200, 300, 400], "forward": {"rev-vdW-DF2_zero_point_change_to_the_top_eV": 0.02, "rev-vdW-DF2_prefactor_over_the_top_at_300_°C_per_s": "6.8e+12", "log10_rate_constant_per_s": {"rev-vdW-DF2": [11.1, 11.4, 11.6], "r²SCAN+rVV10": [10.7, 11.1, 11.4], "optB88-vdW": [11.1, 11.5, 11.7], "RPBE": [12.0, 12.2, 12.3], "range": [1.3, 1.1, 0.9], "range_without_RPBE": [0.4, 0.4, 0.3]}}, "from_the_gas": {"about": "Of an ideal gas that is trapped at every collision, and then either leaves or takes this step, on 15 sites a nm². It assumes a free way to where the path begins, which may be a ready hole in the layer, so the real chance may be orders of magnitude lower.", "collisions_per_site_and_s_at_10_Pa": [5000.0, 4500.0, 4200.0], "log10_chance_per_collision_if_the_way_in_is_free": {"rev-vdW-DF2": [0.0, 0.0, 0.0], "r²SCAN+rVV10": [0.0, 0.0, 0.0], "optB88-vdW": [0.0, 0.0, 0.0], "RPBE": [-12.7, -11.5, -10.7], "range": [12.7, 11.5, 10.7], "range_without_RPBE": [0.0, 0.0, 0.0]}}}, "in_rev-vdW-DF2": {"apart": {"Ru(CH2CHCHCH2)(PhEt)*": "Ru to 4 Ru; C to 2 Ru (×2); C to 1 Ru (×2); H to 1 Ru"}, "along_the_path": {"before": {"eV_against_the_top_on_the_structures_mesh": -0.01, "parting_Ru1–C22_Å": 2.44, "bonded": "Ru to 3 Ru; C to 1 Ru (×5)"}, "top": {"eV_against_the_top_on_the_structures_mesh": 0.0, "parting_Ru1–C22_Å": 2.55, "bonded": "Ru to 3 Ru; C to 1 Ru (×5); C to 2 Ru"}, "after": {"eV_against_the_top_on_the_structures_mesh": -0.16, "parting_Ru1–C22_Å": 2.94, "bonded": "Ru to 3 Ru; C to 1 Ru (×6)"}}, "at_the_top": {"bonds_to_the_slab_Å": {"Ru1–Ru(s)": [2.54, 2.58, 2.79], "C19–Ru(s)": [2.33], "C20–Ru(s)": [2.2], "C22–Ru(s)": [2.41, 2.48], "C24–Ru(s)": [2.14], "C26–Ru(s)": [2.44], "C28–Ru(s)": [2.25]}, "own_bonds_Å": {"Ru1–C2": 2.18, "Ru1–C5": 2.17, "C2–C5": 1.43, "Ru1–C7": 2.19, "C5–C7": 1.42, "Ru1–C9": 2.21, "C7–C9": 1.43, "C12–C16": 1.52, "C16–C19": 1.52, "C19–C20": 1.43, "C20–C22": 1.47, "Ru1–H23": 1.83, "C22–H23": 1.16, "C22–C24": 1.46, "C24–C26": 1.45, "C19–C28": 1.47, "C26–C28": 1.42}, "bader_charge_e": -0.13, "bader_charges_e": {"Ru1": 0.35, "C2": -0.13, "C5": -0.1, "C7": -0.09, "C9": -0.12, "C12": 0.03, "C16": 0.05, "C19": -0.08, "C20": -0.11, "C22": -0.17, "C24": -0.11, "C26": -0.09, "C28": -0.11}, "work_function_eV": {"the_layer_alone": 5.69, "with_it": 4.4}, "wavenumbers_cm-1": "36i 44 73 87 95 111 120 124 133 152 166 233 245 277 300 304 322 345 376 394 422 446 477 487 518 539 610 621 699 733 745 760 783 806 814 848 857 872 889 907 928 937 944 947 970 993 1012 1036 1039 1051 1105 1126 1157 1193 1218 1231 1247 1283 1302 1334 1357 1359 1361 1368 1400 1415 1425 1429 1444 1447 1458 2268 2721 2879 2966 2981 3011 3024 3030 3051 3051 3060 3062 3074 3077 3096 3101", "to_the_nearest_spectators_Å": ["H18–O(l) 2.40", "H11–O(l) 2.75", "H13–O(l) 2.97"], "structure_Å": "Ru1 0.00 0.00 2.02; C2 0.31 1.96 2.92; H3 -0.42 2.75 2.74; H4 1.35 2.28 2.79; C5 -0.01 1.00 3.94; H6 -0.94 1.05 4.51; C7 0.82 -0.15 4.04; H8 0.50 -0.97 4.69; C9 1.89 -0.32 3.12; H10 2.38 -1.29 3.08; H11 2.55 0.52 2.87; C12 -5.11 -3.42 2.99; H13 -5.52 -3.22 1.97; H14 -5.97 -3.80 3.56; H15 -4.81 -2.45 3.39; C16 -3.99 -4.45 2.97; H17 -3.64 -4.60 4.01; H18 -4.38 -5.43 2.65; C19 -2.74 -4.12 2.17; C20 -2.31 -2.76 2.05; H21 -2.98 -1.98 2.42; C22 -0.89 -2.39 1.93; H23 -0.67 -1.56 2.71; C24 0.09 -3.47 2.02; H25 1.07 -3.25 2.44; C26 -0.36 -4.85 2.09; H27 0.37 -5.59 2.44; C28 -1.74 -5.19 2.11; H29 -2.03 -6.16 2.53; Ru(s) -1.21 -1.02 -0.02; Ru(s) 0.13 1.39 -0.11; Ru(s) 1.54 -1.01 -0.08; Ru(s) -2.69 -3.36 -0.04; Ru(s) 0.12 -3.35 -0.12; Ru(s) -1.20 -5.71 -0.02; O(l) -4.04 -7.25 1.13; O(l) 4.10 2.07 1.21; O(l) -7.89 -4.84 1.20"}}, "notes": ["In RPBE the reactant lies above the free molecule at this structure, so barriers and rates from that state mean little there."], "doubts": ["Some of these results are doubtful; see the notes after them."], "notes_on_the_results": {"doubts": ["Ru(CH2CHCHCH2)(PhEt)* has a pose 0.24 eV lower in rev-vdW-DF2 that counts as broken, though its Ru–C distance is only 2.70 Å, so its energy depends on where a bond is taken to end.", "In rev-vdW-DF2 1 of 7 starts of Ru(CH2CHCHCH2)(PhEt)* didn't stay as they were. The lowest of those became Ru(CH2CHCHCH2)* + PhEt*, 0.24 eV below the given state, which may be short-lived.", "Ru(CH2CHCHCH2)(PhEt)* on the clean face is 0.16 eV higher in rev-vdW-DF2 in the lowest pose found with no bond past the usual limit."]}, "run_times": ["a search for a fragment's layers with the learned potential PET-MAD (137 atoms): 3,325 s on 16 vCPUs (AMD EPYC).", "anneals by molecular dynamics, and relaxations with a learned potential, and not DFT (108 atoms): 91 s on one shared H100.", "relaxations with a learned potential, and not DFT (108 atoms): 1 s on one shared H100.", "rev-vdW-DF2 relaxation of a slab in our DFT code, 4 runs (108 atoms): 76 to 169 s each on 16 vCPUs (AMD EPYC).", "rev-vdW-DF2 single point on a slab in our DFT code, with a search for lower electronic states, 4 runs (108 to 137 atoms): 48 to 1,450 s each on 16 vCPUs (AMD EPYC, Intel Xeon).", "a search for a fragment's poses with the learned potential PET-MAD (129 atoms): 1,349 s on 16 vCPUs (AMD EPYC).", "a search for a step's saddles with the learned potential PET-MAD, 3 runs (129 to 137 atoms): 3,046 to 3,112 s each on 16 vCPUs (AMD EPYC).", "a search for a fragment's poses among spectators with the learned potential PET-MAD (137 atoms): 1,127 s on 16 vCPUs (AMD EPYC).", "rev-vdW-DF2 search for a saddle and its ends in our DFT code, with the learned potential PET-MAD choosing the steps, 2 runs (137 atoms): 1,472 to 2,473 s each on 16 vCPUs (AMD EPYC).", "r²SCAN+rVV10 single point on a slab in our DFT code, with a search for lower electronic states, 2 runs (108 to 137 atoms): 403 to 461 s each on 16 vCPUs (AMD EPYC).", "optB88-vdW single point on a slab in our DFT code, with a search for lower electronic states, 2 runs (108 to 137 atoms): 111 to 217 s each on 16 vCPUs (AMD EPYC).", "RPBE single point on a slab in our DFT code, with a search for lower electronic states, 2 runs (108 to 137 atoms): 74 to 155 s each on 16 vCPUs (AMD EPYC).", "rev-vdW-DF2 force constants of an adsorbate by finite differences in our DFT code, 5 runs (137 atoms): 2,047 to 3,862 s each on 16 vCPUs (AMD EPYC, Intel Xeon)."]}